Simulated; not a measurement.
{"material": "amorphous B₀.₆Ta₀.₄O₁.₉ on monolayer MoSe₂", "family": "amorphous insulators on monolayer channels", "design": {"channel": "MoSe2", "host": "B", "guest": "Ta", "share": 0.4, "nitrogen": 0}, "what": "one cell of amorphous B₀.₆Ta₀.₄O₁.₉", "formula": "Ta16B24O76", "method": "Quenched from the melt with the learned potential PET-MAD, which also gave the vibrations, and relaxed with its cell in r²SCAN (our DFT code). The gap with vibrations is from one snapshot, so its difference from the gap at rest is noisy. A gap is at Γ. It passes over one filled level for every 20 anions, and up to as many empty ones that are spread over fewer than ten atoms. The optical permittivity is from r²SCAN in VASP.", "check_against_measurements": {"summary": "This method failed its check, against 20 barriers for holes by photoemission on MoS₂ and WS₂ of one or more layers. A change of insulator was 1.31 eV off (root mean square), where 0.5 was allowed and predicting no change gives 1.28. The values were 1.0 eV off, and the worst, one each of TiO₂ and ZnO, 2.5 eV. Three changes of channel on silica were 0.95 eV off, against 0.57. Six conduction edges by internal photoemission were from 0.4 eV too low to 1.4 eV too high. These figures are from before hydrogen was tethered to the anions in the melt. The channel's gap, which the barrier for electrons subtracts, is unchecked, as are the density, the permittivity and the bonds.", "properties": {}}, "caveats": ["By our own rule, a cell is partly crystallised if its cations' strongest Bragg peak is over half a perfect crystal's. Glassy ones have 0.15 to 0.4 of it, and some lie between.", "The hybrid's gaps of these glasses can miss those of real films by about 2 eV either way. Silica's is 9.9 eV against a measured 8.9 (Afanas'ev and Stesmans, 2000)."], "quench_ps": 14.7, "partly_crystallised": false, "density_g_cm3": 4.363, "optical_permittivity_zz": 2.969, "gap_ev": {"r2scan": 4.136, "hse06": 5.268, "dielectric_dependent_pbe0": 6.88, "dielectric_dependent_pbe0_with_vibrations": 6.429}, "cations": {"B": {"anions_around": 3.042, "median_bond_angstrom": 1.37}, "Ta": {"anions_around": 5.625, "median_bond_angstrom": 1.946}}, "largest_force_left_ev_angstrom": 0.019, "structure_from_learned_potential": {"lattice_angstrom": [[12.025, 0.0, 0.0], [0.0, 12.025, 0.0], [0.0, 0.0, 12.025]], "sites_fractional": [["O", 0.5865, 0.5483, 0.1362], ["O", 0.1535, 0.184, 0.5706], ["O", 0.8743, 0.7113, 0.7053], ["O", 0.2498, 0.0976, 0.2009], ["B", 0.2489, 0.1439, 0.3099], ["O", 0.975, 0.289, 0.0624], ["O", 0.0901, 0.9556, 0.6279], ["B", 0.451, 0.2981, 0.0198], ["Ta", 0.0657, 0.6805, 0.7518], ["B", 0.5145, 0.5706, 0.2186], ["O", 0.1025, 0.9583, 0.0461], ["B", 0.6041, 0.7744, 0.804], ["Ta", 0.1874, 0.7022, 0.4559], ["O", 0.1525, 0.0114, 0.8182], ["B", 0.0577, 0.1766, 0.505], ["O", 0.8242, 0.3492, 0.2103], ["B", 0.836, 0.8228, 0.4243], ["Ta", 0.2913, 0.6989, 0.1543], ["B", 0.9381, 0.4476, 0.7833], ["B", 0.8556, 0.4368, 0.2751], ["O", 0.84, 0.9324, 0.4066], ["O", 0.9461, 0.3522, 0.7241], ["O", 0.1175, 0.7096, 0.6104], ["O", 0.3242, 0.0094, 0.9686], ["Ta", 0.0048, 0.9702, 0.7673], ["Ta", 0.6679, 0.199, 0.9545], ["O", 0.3325, 0.7336, 0.001], ["O", 0.9481, 0.0521, 0.1112], ["O", 0.4112, 0.346, 0.9249], ["O", 0.4499, 0.2526, 0.6361], ["O", 0.1796, 0.6039, 0.0957], ["B", 0.5014, 0.2947, 0.2044], ["O", 0.6056, 0.336, 0.2098], ["O", 0.4882, 0.0261, 0.3242], ["O", 0.7629, 0.1716, 0.0696], ["O", 0.1759, 0.8637, 0.4416], ["Ta", 0.3495, 0.691, 0.8494], ["Ta", 0.3319, 0.5032, 0.597], ["O", 0.0283, 0.8168, 0.8147], ["O", 0.4616, 0.5067, 0.5065], ["O", 0.5016, 0.7326, 0.8242], ["O", 0.471, 0.0062, 0.797], ["O", 0.8378, 0.7485, 0.3352], ["O", 0.2866, 0.8585, 0.1733], ["O", 0.3075, 0.8421, 0.789], ["B", 0.439, 0.7614, 0.4572], ["O", 0.8345, 0.7745, 0.5277], ["O", 0.7978, 0.5305, 0.0366], ["O", 0.5175, 0.2055, 0.0096], ["O", 0.3394, 0.6139, 0.6985], ["O", 0.9524, 0.9985, 0.9208], ["O", 0.0232, 0.2223, 0.261], ["Ta", 0.8805, 0.2315, 0.6465], ["B", 0.0722, 0.5721, 0.1037], ["O", 0.7859, 0.529, 0.2637], ["O", 0.4442, 0.4185, 0.7467], ["Ta", 0.1797, 0.0021, 0.5106], ["O", 0.0078, 0.5336, 0.7586], ["O", 0.0543, 0.0811, 0.4447], ["O", 0.6675, 0.3615, 0.9937], ["O", 0.229, 0.6867, 0.3014], ["B", 0.4926, 0.3166, 0.7188], ["B", 0.8346, 0.5442, 0.932], ["O", 0.7903, 0.1235, 0.5532], ["B", 0.9963, 0.0027, 0.022], ["O", 0.7355, 0.3116, 0.6471], ["O", 0.3003, 0.0393, 0.629], ["O", 0.6292, 0.8841, 0.8113], ["O", 0.6346, 0.0563, 0.896], ["O", 0.523, 0.524, 0.3219], ["O", 0.6224, 0.1588, 0.3809], ["O", 0.341, 0.7262, 0.5004], ["O", 0.2915, 0.1787, 0.7943], ["O", 0.8242, 0.1299, 0.2977], ["B", 0.5279, 0.1334, 0.326], ["B", 0.4165, 0.4388, 0.8616], ["B", 0.5014, 0.5723, 0.4221], ["Ta", 0.748, 0.0639, 0.4199], ["O", 0.8599, 0.4546, 0.8659], ["O", 0.2615, 0.3676, 0.6394], ["B", 0.8003, 0.6902, 0.7915], ["Ta", 0.2447, 0.9848, 0.0963], ["O", 0.7615, 0.2297, 0.8214], ["B", 0.0446, 0.3721, 0.0913], ["O", 0.4285, 0.3374, 0.1238], ["B", 0.8595, 0.8058, 0.6332], ["O", 0.584, 0.284, 0.7791], ["O", 0.4268, 0.6403, 0.1954], ["O", 0.6895, 0.7033, 0.7754], ["B", 0.5262, 0.9476, 0.3983], ["Ta", 0.8967, 0.1874, 0.1697], ["O", 0.9503, 0.4615, 0.3309], ["B", 0.1204, 0.2782, 0.2481], ["O", 0.9726, 0.2495, 0.5194], ["O", 0.9994, 0.6392, 0.1653], ["O", 0.8795, 0.9058, 0.676], ["O", 0.2089, 0.2502, 0.3159], ["O", 0.464, 0.2097, 0.2695], ["O", 0.8444, 0.6502, 0.8879], ["O", 0.035, 0.6602, 0.4055], ["Ta", 0.2936, 0.2114, 0.6504], ["O", 0.1299, 0.3579, 0.1679], ["O", 0.9471, 0.1172, 0.7238], ["O", 0.1874, 0.6552, 0.8405], ["B", 0.6935, 0.2797, 0.7447], ["Ta", 0.3091, 0.9953, 0.8001], ["B", 0.575, 0.9823, 0.8343], ["O", 0.0312, 0.4797, 0.0528], ["O", 0.2226, 0.5459, 0.4988], ["O", 0.3927, 0.5407, 0.8965], ["Ta", 0.9286, 0.6241, 0.3029], ["O", 0.4495, 0.8698, 0.4298], ["O", 0.6304, 0.9508, 0.4399], ["O", 0.2747, 0.0815, 0.3987], ["O", 0.5202, 0.6845, 0.4327], ["Ta", 0.6987, 0.4376, 0.1237]]}, "structure_after_r2scan": {"lattice_angstrom": [[12.597, -0.64, -0.116], [-0.64, 11.689, 0.002], [-0.116, 0.002, 11.328]], "sites_fractional": [["O", 0.6213, 0.5648, 0.1551], ["O", 0.1382, 0.1666, 0.6048], ["O", 0.8019, 0.6723, 0.6578], ["O", 0.2449, 0.0903, 0.2516], ["B", 0.2488, 0.1717, 0.3434], ["O", 0.9824, 0.2976, 0.0463], ["O", 0.0642, 0.9346, 0.6145], ["B", 0.4674, 0.3037, 0.0336], ["Ta", 0.1096, 0.6783, 0.7686], ["B", 0.5401, 0.5787, 0.2292], ["O", 0.0805, 0.9445, 0.0815], ["B", 0.5624, 0.7737, 0.7671], ["Ta", 0.2019, 0.7033, 0.4591], ["O", 0.1309, 0.9918, 0.8192], ["B", 0.0626, 0.1692, 0.5147], ["O", 0.8351, 0.3528, 0.2031], ["B", 0.8668, 0.8174, 0.3856], ["Ta", 0.3268, 0.6961, 0.1723], ["B", 0.9415, 0.4533, 0.7834], ["B", 0.8906, 0.4476, 0.2512], ["O", 0.8186, 0.9145, 0.3812], ["O", 0.9515, 0.3446, 0.7447], ["O", 0.1308, 0.7138, 0.6066], ["O", 0.2887, 0.0178, 0.9912], ["Ta", 0.983, 0.945, 0.7661], ["Ta", 0.6554, 0.1989, 0.9597], ["O", 0.3726, 0.7575, 0.0155], ["O", 0.9407, 0.0557, 0.1039], ["O", 0.4416, 0.3501, 0.9267], ["O", 0.4456, 0.2684, 0.6378], ["O", 0.2191, 0.5917, 0.1217], ["B", 0.5185, 0.3053, 0.2277], ["O", 0.6222, 0.3486, 0.2294], ["O", 0.4704, 0.0407, 0.3951], ["O", 0.767, 0.1729, 0.0584], ["O", 0.2013, 0.8692, 0.4318], ["Ta", 0.3377, 0.6871, 0.8721], ["Ta", 0.3089, 0.5149, 0.6044], ["O", 0.0169, 0.7821, 0.8], ["O", 0.4349, 0.5059, 0.5131], ["O", 0.4588, 0.7284, 0.7835], ["O", 0.4342, 0.9755, 0.8218], ["O", 0.9073, 0.7729, 0.2838], ["O", 0.2704, 0.8485, 0.18], ["O", 0.2538, 0.8144, 0.8037], ["B", 0.4353, 0.7548, 0.5075], ["O", 0.8784, 0.7587, 0.4893], ["O", 0.8083, 0.5465, 0.0241], ["O", 0.5175, 0.2051, 0.0296], ["O", 0.2564, 0.589, 0.7393], ["O", 0.9434, 0.9464, 0.9299], ["O", 0.0277, 0.2376, 0.2588], ["Ta", 0.8869, 0.2202, 0.6497], ["B", 0.1273, 0.59, 0.0368], ["O", 0.8307, 0.5423, 0.254], ["O", 0.44, 0.4458, 0.7461], ["Ta", 0.1676, 0.9951, 0.5171], ["O", 0.0201, 0.5412, 0.7604], ["O", 0.0693, 0.0861, 0.431], ["O", 0.6704, 0.3665, 0.9982], ["O", 0.3054, 0.6947, 0.3364], ["B", 0.4989, 0.3599, 0.6954], ["B", 0.8029, 0.5509, 0.9043], ["O", 0.7927, 0.1049, 0.5551], ["B", 0.9854, 0.9807, 0.0356], ["O", 0.7663, 0.3131, 0.627], ["O", 0.2813, 0.0151, 0.6375], ["O", 0.5947, 0.8827, 0.8006], ["O", 0.6017, 0.0488, 0.909], ["O", 0.5388, 0.5347, 0.3414], ["O", 0.6377, 0.1484, 0.3666], ["O", 0.3452, 0.7001, 0.5594], ["O", 0.2973, 0.1619, 0.7912], ["O", 0.8311, 0.1318, 0.2961], ["B", 0.5306, 0.1376, 0.355], ["B", 0.421, 0.447, 0.8689], ["B", 0.4937, 0.5776, 0.4382], ["Ta", 0.7462, 0.0484, 0.4107], ["O", 0.8513, 0.4748, 0.8376], ["O", 0.2627, 0.358, 0.6298], ["B", 0.726, 0.6689, 0.7424], ["Ta", 0.2213, 0.9811, 0.1296], ["O", 0.7027, 0.2359, 0.8031], ["B", 0.0684, 0.3776, 0.0646], ["O", 0.4506, 0.3483, 0.1417], ["B", 0.8483, 0.7699, 0.6046], ["O", 0.6061, 0.3753, 0.7068], ["O", 0.458, 0.6354, 0.1885], ["O", 0.6306, 0.7088, 0.7146], ["B", 0.5152, 0.9499, 0.4466], ["Ta", 0.9019, 0.196, 0.1599], ["O", 0.9949, 0.4779, 0.2705], ["B", 0.1277, 0.2885, 0.2397], ["O", 0.9821, 0.2382, 0.5239], ["O", 0.0468, 0.6596, 0.0978], ["O", 0.8672, 0.8681, 0.6707], ["O", 0.2093, 0.2725, 0.3213], ["O", 0.4755, 0.2196, 0.3005], ["O", 0.7388, 0.6251, 0.8525], ["O", 0.0846, 0.6745, 0.3531], ["Ta", 0.2971, 0.204, 0.6347], ["O", 0.1504, 0.3534, 0.1421], ["O", 0.9328, 0.0973, 0.7376], ["O", 0.172, 0.65, 0.9302], ["B", 0.6906, 0.3095, 0.7097], ["Ta", 0.2808, 0.9875, 0.8157], ["B", 0.5399, 0.9689, 0.8442], ["O", 0.0759, 0.4802, 0.0078], ["O", 0.2041, 0.5355, 0.4953], ["O", 0.3833, 0.5391, 0.9175], ["Ta", 0.9781, 0.6435, 0.2396], ["O", 0.444, 0.871, 0.5023], ["O", 0.6205, 0.9394, 0.4443], ["O", 0.2828, 0.1405, 0.4551], ["O", 0.5096, 0.6938, 0.4577], ["Ta", 0.7157, 0.4516, 0.1325]]}, "run_times": ["r²SCAN and HSE06 on the channel in our DFT code, 2 runs (3 to 12 atoms): 10 to 58 s each on 16 vCPUs (AMD EPYC).", "melt, quench and vibrations of the glass with PET-MAD, 6 runs (116 atoms): 1,143 to 2,749 s each on 4 vCPUs (AMD EPYC, Intel Xeon).", "r²SCAN relaxation of the glass in our DFT code, 6 runs (116 atoms): 215 to 746 s each on 16 vCPUs (AMD EPYC, Intel Xeon).", "levels of the glass in our DFT code, once with HSE06 and twice with dielectric-dependent PBE0, 6 runs (116 atoms): 225 to 488 s each on 16 vCPUs (AMD EPYC, Intel Xeon).", "melt and quench of the film with PET-MAD, 16 runs (145 atoms): 2,550 to 3,404 s each on 4 vCPUs (AMD EPYC).", "relaxation of the sheet on the film with PET-MAD and D3, 16 runs (181 atoms): 403 to 692 s each on 4 vCPUs (AMD EPYC).", "r²SCAN+rVV10 relaxation of the stack in our DFT code, 16 runs (181 atoms): 81 to 337 s each on 16 vCPUs (AMD EPYC, Intel Xeon)."]}